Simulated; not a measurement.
{"formula": "BaSrTeS", "space_group": "R3m", "property": "Pockels effect", "method": {"name": "r²SCAN perturbation theory for χ⁽²⁾, the Raman tensors and the Born charges, and r²SCAN+rVV10 finite displacements for the vibrations at Γ, in a clamped cell at 0 K and at low optical frequency", "program": "The DFT code, with our own scripts for combining those by Veithen, Gonze and Ghosez's formula", "known_error": "In our tests on ten bulk crystals with gaps over 1.5 eV in r²SCAN, a main entry was typically 16% from the measured one and 0.6 to 1.3 times it, but three or four times off against films of AlN and GaN, and other entries were rougher."}, "notes": ["r is in Voigt's notation, with x along a and z along c. Symmetry gives the entries that aren't listed, and all change sign in the inverted crystal.", "Each largest value is over all polarisations of the light and directions of the field. The field's sense, which isn't given, is the one that makes r positive, and its parts' signs follow that.", "A field E changes the refractive index n by −n³rE/2.", "The values leave out spin–orbit coupling.", "The remaining notes are on the crystal's structure and ground state.", "The gap in r²SCAN+rVV10 is typically 20 to 30% too narrow, by our tests.", "With spin–orbit coupling a gap in r²SCAN+rVV10 is usually too narrow, so it needn't be nearer the real one than the gap without."], "structure": {"cell": {"a": 4.596, "c": 22.72}, "sites": [["Ba", "3a", 0, 0, 0], ["Sr", "3a", 0, 0, 0.4846], ["Te", "3a", 0, 0, 0.2372], ["S", "3a", 0, 0, 0.7459]], "relaxed_in": "r²SCAN+rVV10", "starting_structure": "a calculated one from the Alexandria database"}, "values": {"largest_r_pm_per_V": 0.71, "largest_n3r_pm_per_V": 8.01, "largest_n3r_over_the_permittivity_along_the_field_pm_per_V": 0.7, "of_the_largest_r": {"light_polarised": "at θ = 57° from z and φ = 30° from x", "field": "at θ = 61° from z and φ = 30° from x", "electrons_part_pm_per_V": 0.37, "ions_part_pm_per_V": 0.34, "clamped_permittivity_along_the_field": 11.5, "vibrations_that_give_most": [{"frequency_cm-1": 83, "part_pm_per_V": 0.34, "kinetic_energy": "59% on Ba, 28% on Sr and 13% on Te"}, {"frequency_cm-1": 159, "part_pm_per_V": -0.23, "kinetic_energy": "88% on S"}, {"frequency_cm-1": 117, "part_pm_per_V": -0.22, "kinetic_energy": "57% on Te and 39% on Ba"}]}, "r_pm_per_V": {"r51": 0.49, "r13": 0.44, "r22": -0.26, "r33": 0.11}, "electrons_parts_pm_per_V": {"r51": 0.21, "r13": 0.21, "r22": -0.3, "r33": -0.41}, "ions_parts_pm_per_V": {"r51": 0.28, "r13": 0.23, "r22": 0.04, "r33": 0.52}, "refractive_indices_for_light_polarised": {"across c": 2.244, "along c": 2.23}}, "ground_state": {"method": "r²SCAN+rVV10", "program": "dft", "energy_above_hull_meV_per_atom": 75, "magnetic_order": "none"}, "notes_on_the_results": {"notes": ["The electrons' response keeps r²SCAN's own gap, which is about 2.1 eV on its k-mesh, though a mesh can miss the band edges. The cell is clamped, as above its acoustic resonances, so the part that a piezoelectric strain adds is left out.", "The product n³r is largest for about the same light and field as r.", "The ratio of n³r to the clamped permittivity along the field is largest for about the same light and field as r."]}, "run_times": {"this_property": ["r²SCAN DFPT Raman tensors and χ⁽²⁾ with their ground state (4 atoms, 5×5×5 k-mesh, 7×7×7 k-mesh for the density and further k-points of its own for the field's response): 85 s on 16 vCPUs (Intel Xeon).", "r²SCAN+rVV10 finite-difference Γ-point phonons with their ground state (4 atoms, 108 k-points): 15 s on 16 vCPUs (Intel Xeon).", "r²SCAN DFPT permittivity and Born charges with their ground state (4 atoms, 108 k-points, further k-points of its own for the field's response): 42 s on 4 vCPUs (Intel Xeon).", "Together these used 29 vCPU-minutes."]}}